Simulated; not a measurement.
{"formula": "MgHgZn2S4", "space_group": "I-42m", "property": "point defect", "of": {"defect": "Zn on Hg's site"}, "method": {"name": "r²SCAN supercell at one k-point, searched from several starting structures in PBEsol, corrected for its size, and set against HSE06's band edges", "program": "VASP 6.6.1, with our DFT code for the band edges and the permittivity, and pydefect 0.10.1 for the correction"}, "notes": ["An electron that might trap itself beside it wasn't sought. Only the nearest neighbours are listed, so longer bonds may be left out. HSE06 often makes so wide a gap too narrow, by a few tenths of an eV or, in the widest, by over 2 eV, so levels may lie further from one edge or both than is given, and one just inside the true gap may be missed. The edges' error also passes into the formation energies of charged states, and of those with a shallow or localised carrier.", "The remaining notes are on the crystal's structure and ground state.", "The gap in r²SCAN is typically 20 to 30% too narrow, by our tests."], "caution": "Some of these results are doubtful; see the notes after them.", "structure": {"cell": {"a": 5.544, "c": 11.337}, "sites": [["Mg", "2a", 0, 0, 0], ["Hg", "2b", 0, 0, 0.5], ["Zn", "4d", 0, 0.5, 0.25], ["S", "8i", 0.2406, 0.2406, 0.1358]], "relaxed_in": "r²SCAN", "starting_structure": "a calculated one from the Alexandria database"}, "values": {"host_band_gap_eV": 2.68, "stable_charges": [0], "transition_levels": [], "formation_energy_with_fermi_level_at_valence_band_top_eV": {"+2": 0.96, "0": -0.03}, "formation_energy_with_fermi_level_in_mid_gap_eV": -0.03, "growth_for_these_energies": {"favours_the_defect": "most", "chemical_potentials_from_elements_at_0_K_eV": {"Zn": -1.48, "Hg": 0.0}, "in_equilibrium_with": ["the phases into which the crystal would decompose, in its place", "solid HgS from the Materials Project", "solid ZnS from the Materials Project"]}}, "ground_state": {"method": "r²SCAN", "program": "our DFT code", "energy_above_hull_meV_per_atom": 31, "magnetic_order": "none"}, "notes_on_the_results": {"notes": ["Charges from +2 to −2 were calculated, in a supercell of 48 atoms whose images lie 10.4 Å apart. There, at one mean-value k-point, away from Γ, VASP relaxed 17 defect structures with PBEsol, and then, with r²SCAN, the best at each charge that the defect held. A relaxation stops, often at its first step in the second functional, once it is predicted to gain under 4 meV more in the first or 8 meV in the second, and that gain is counted. One that runs out of steps may have up to 50 meV left. The size correction (after Kumagai and Oba) uses a static permittivity of 9.9.", "Aligned by the mean electrostatic potential, HSE06's valence-band top lies 0.42 eV below r²SCAN's, and its conduction-band bottom 0.19 eV above r²SCAN's, whose gap is 2.07 eV with the supercell's settings. These values leave out spin–orbit coupling, which hardly changes the ground state's gap. Unless it is said below, a deep level stays put while those edges move, so its depth changes by that edge's shift.", "The defect is neutral at every Fermi level, with no level in the gap. No positive state was found to be stable in the gap (though the crossing (+2/0) lies only 0.50 eV inside the valence band).", "At a charge of 0, it has 4 S at 2.37 Å, where Hg had 4 S at 2.55 Å.", "These energies put the crystal 31 meV per atom above its competing phases of other formulas, so it is taken as level with them, which narrows the chemical potentials' range or fixes them.", "When neutral it costs about nothing, so it mixes freely with the host."], "on_the_method": {"known_error": "This sort of defect wasn't checked systematically, but donors' levels deeper than 0.1 eV were 0.4 eV from measured ones on average, and anion vacancies' 0.6 eV; formation energies were 0.5 eV off for Schottky and Frenkel pairs, nearly all in halides, and a like calculation of neutral oxygen vacancies was 0.8 eV off."}}, "run_times": {"this_property": ["Our DFT code, r²SCAN single point (8 atoms, 75 k-points): 6 s on 4 vCPUs (AMD EPYC).", "Our DFT code, HSE06 single point (8 atoms, 75 k-points): 24 s on 16 vCPUs (AMD EPYC).", "Our DFT code, r²SCAN single point with band energies (8 atoms, 147 k-points, bands at 4 k-points): 8 s on 4 vCPUs (AMD EPYC).", "Our DFT code, r²SCAN DFPT Γ-point phonons, permittivity and Born charges with their ground state (8 atoms, 5×5×5 k-mesh, further k-points of its own for the field's response): 35 s on 16 vCPUs (AMD EPYC).", "pydefect, finite-size charge corrections, 16 runs: 2 to 3 s each on 4 vCPUs (AMD EPYC), summing to 38 s.", "Its runs, timed or not, include those on the perfect crystal, and any on an element, but not those behind its hull of competing phases."]}}